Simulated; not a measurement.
{"formula": "CsSnSe3", "space_group": "P-1", "property": "point defect", "of": {"defect": "N on Se's site", "site": ["Se", "2i", 0.1851, 0.6228, 0.6148]}, "method": {"name": "HSE06 supercell at one k-point, with the atoms held where r²SCAN+rVV10 left them after a search in PBEsol, and corrected for its size", "program": "VASP 6.6.1, with our DFT code for the band gap and the permittivities, our DFT code for the step to the valence-band top, and pydefect 0.10.1 for the correction", "known_error": "Only two deep acceptors' levels were checked, which were 0.06 and 0.13 eV deeper than measured. Any check of this hybrid's levels against measurement, here or in the notes, used r²SCAN's step from the supercell's highest filled level to the valence-band top. None was repeated with the hybrid's own step, which is used here. That step is calculated in our DFT code, and is taken to be the same in VASP."}, "notes": ["Charges from +3 to −1 were calculated, in a supercell of 50 atoms whose images lie 12.0 Å apart. There, at one mean-value k-point, away from Γ, VASP relaxed 18 defect structures with PBEsol, and then, with r²SCAN+rVV10, the best at each charge that the defect held. A relaxation stops, often at its first step in the second functional, once it is predicted to gain under 4 meV more in the first or 8 meV in the second, and that gain is counted. One that runs out of steps may have up to 50 meV left. The size correction (after Kumagai and Oba) uses a static permittivity of 6.0 to 12.9 by axis. Of three sites it is on the one that is lowest at a charge of −1, by 0.06 and 0.26 eV in PBEsol. Its other charges were started only there, and on another site its levels may differ.", "Only the nearest neighbours are listed, so longer bonds may be left out.", "The remaining notes are on the crystal's structure and ground state.", "The gap in r²SCAN+rVV10 is typically 20 to 30% too narrow, by our tests."], "caution": "Some of these results are doubtful; see the notes after them.", "structure": {"cell": {"a": 7.13, "b": 7.112, "c": 8.08, "alpha": 93.55, "beta": 115.83, "gamma": 109.27}, "sites": [["Cs", "2i", 0.231, 0.1892, 0.3693], ["Sn", "2i", 0.2236, 0.5143, 0.9271], ["Se", "2i", 0.1851, 0.6228, 0.6148], ["Se", "2i", 0.228, 0.6986, 0.2115], ["Se", "2i", 0.3358, 0.2091, 0.9476]], "relaxed_in": "r²SCAN+rVV10", "starting_structure": "a calculated one from the Materials Project"}, "values": {"host_band_gap_eV": 1.89, "stable_charges": null, "transition_levels": [{"charges": "+2/0", "above_valence_band_eV": null, "below_conduction_band_eV": null}, {"charges": "0/-1", "above_valence_band_eV": 1.61, "below_conduction_band_eV": 0.28}]}, "ground_state": {"method": "r²SCAN+rVV10", "program": "our DFT code", "energy_above_hull_meV_per_atom": 0, "magnetic_order": "none"}, "notes_on_the_results": {"notes": ["VASP then ran HSE06 on five of the defect's structures and on the perfect cell, with the atoms held. Those are the states that were stable in r²SCAN or might become so, and the hybrid hasn't tested any other charge. The valence-band top is the perfect cell's highest level, moved by HSE06's own step from its k-point to the true top, and the gap of 1.9 eV is HSE06's by our DFT code. These values leave out spin–orbit coupling, which hardly changes the ground state's gap. The step from the perfect cell's highest filled level to the valence-band top is 0.07 eV, by two HSE06 runs in our DFT code on r²SCAN+rVV10's structures: the perfect supercell at its one k-point, and the crystal's own cell on a k-mesh. Having only one k-point shifts that level, usually downwards through the exact exchange, and counting the step from it cancels that error.", "The study in r²SCAN has these doubts. The closed shell at a charge of +1 came out unstable beside a stable open one, from whose structure it wasn't started. So a lower form or spin of it may have been missed, and its energy and levels aren't settled. That charge may be the lowest in mid-gap, so the energy there isn't settled. The hybrid ran only on its structures, so a level beside a charge of +1 isn't settled here either.", "As the Fermi level rises through the gap, the defect's charge seems to go from +2 to 0, then −1. (+2/0) isn't settled, and came out 0.55 eV above the valence-band top and 1.34 eV below the conduction-band bottom. It takes more than one electron at once (negative U), and there the charge +1 lies 0.31 eV higher. (0/−1) lies 1.61 eV above the valence-band top and 0.28 eV below the conduction-band bottom.", "Counting from the valence-band top, the study from r²SCAN+rVV10's energies, in the same gap, has (+2/0) at 0.39 eV; (0/−1) at 1.51 eV. Not all of that study's levels are settled.", "At a charge of −1, it has 1 Se at 1.86 Å and 1 Sn at 2.06 Å, where Se had 1 Se at 2.40 Å and 1 Sn at 2.61 Å, and lies 0.6 Å off the site. At a charge of 0, with one unpaired electron and 68% of the atoms' spin on one N, it has 1 Se at 1.79 Å and 1 Sn at 2.15 Å, where Se had 1 Se at 2.40 Å and 1 Sn at 2.61 Å, and lies 0.5 Å off the site. At a charge of +2, with one unpaired electron and 68% of the atoms' spin on one N, it has 1 Se at 1.80 Å and 1 Sn at 2.09 Å, where Se had 1 Se at 2.40 Å and 1 Sn at 2.61 Å (of which 1 Se is now 4.56 Å away), and lies 1.4 Å off the site, and 2 Se atoms have moved 0.9 to 1.0 Å off their sites."]}, "run_times": {"this_property": ["Our DFT code, r²SCAN single point, 2 runs (10 atoms): 12 s (36 k-points) and 38 s (144 k-points) on 4 vCPUs (Intel Xeon 6975P-C).", "Our DFT code, r²SCAN single point with band energies, 4 runs (10 atoms): from 12 s (36 k-points, bands at 15 k-points) to 54 s (36 k-points, bands at 146 k-points) on 4 vCPUs (Intel Xeon), summing to 2.1 min.", "Our DFT code, HSE06 single point with band energies (10 atoms, 48 k-points, bands at 1 k-point): 1.9 min on 32 vCPUs (AMD EPYC).", "Our DFT code, r²SCAN DFPT Γ-point phonons, permittivity and Born charges with their ground state (10 atoms, 48 k-points, further k-points of its own for the field's response): 4.0 min on 4 vCPUs (AMD EPYC 9R45).", "pydefect, finite-size charge corrections, 23 runs: 2 to 3 s each on 4 vCPUs (AMD EPYC), summing to 57 s.", "Our DFT code, HSE06 single point of the perfect supercell for the step to the valence-band top (50 atoms, 1 k-point): 20 s on 16 vCPUs (Intel Xeon).", "Our DFT code, HSE06 single point with band edges for the step to the valence-band top (10 atoms, 80 k-points): 33 s on 16 vCPUs (Intel Xeon).", "Its runs, timed or not, include those on the perfect crystal, and the semilocal search for the defect's structures."]}}